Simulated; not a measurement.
{"material": "amorphous Ge₄₆Te₄₁Se₁₃", "nominal_atomic_percent": {"Ge": 46.0, "Se": 13.0, "Te": 41.0}, "how_its_cells_were_made": "A learned potential (a NEP) cooled 6 melts of about 100 atoms (starting temperature 1200 K) at 0.7 to 6.3 K/ps, under 0.3 GPa, and another, PET-MAD, annealed them. VASP, in r²SCAN+rVV10 without spin, then relaxed each glass's atoms and volume at 0 K. The melts were cooled under a load, which was chosen to bring six trial glasses near their measured densities. So fast a quench leaves more disorder than a real glass has, and the composition may really crystallise or unmix.", "remarks": ["Some of these results are doubtful; see the notes after them."], "cell": "Number 4 of 5. One cell's values scatter about the glass's.", "atoms_in_the_cell": {"Ge": 46, "Se": 13, "Te": 41}, "structure": {"method": "A learned potential's quench, last relaxed in r²SCAN+rVV10 by our DFT code.", "cubic_cell_side_angstrom": 14.578, "positions_angstrom": {"Ge": [[14.18, 4.72, 11.9], [4.56, 1.38, 6.26], [12.5, 10.13, 9.95], [7.17, 5.08, 13.27], [2.21, 4.83, 8.66], [9.72, 0.37, 12.36], [3.5, 9.54, 3.48], [5.96, 1.41, 2.07], [2.48, 13.14, 3.43], [0.17, 8.18, 0.97], [11.19, 7.19, 1.83], [13.29, 1.14, 13.66], [9.89, 12.95, 10.71], [2.72, 14.25, 13.5], [6.41, 3.63, 9.06], [8.97, 4.24, 3.75], [11.21, 0.96, 4.19], [2.15, 13.23, 8.31], [12.7, 6.32, 8.34], [7.51, 6.12, 0.98], [7.67, 8.49, 1.63], [8.43, 8.06, 9.54], [4.41, 8.54, 13.42], [7.75, 8.98, 12.02], [13.7, 4.35, 3.14], [9.21, 5.48, 11.96], [4.29, 8.55, 7.55], [6.8, 13.99, 8.64], [5.9, 1.89, 13.2], [1.59, 10.84, 7.7], [11.19, 2.87, 10.25], [9.06, 13.0, 1.8], [9.63, 0.46, 7.53], [6.83, 6.91, 5.32], [6.89, 14.24, 12.64], [2.05, 6.7, 1.77], [9.14, 11.31, 7.32], [1.18, 1.86, 4.91], [11.86, 11.73, 14.4], [1.7, 10.31, 10.22], [4.38, 14.04, 9.31], [1.17, 1.56, 9.95], [4.95, 5.26, 5.94], [0.9, 7.9, 10.04], [0.9, 11.43, 0.41], [14.53, 12.76, 5.11]], "Se": [[14.02, 10.97, 6.75], [10.63, 13.89, 0.02], [4.03, 6.63, 0.45], [6.06, 7.14, 12.06], [14.17, 3.64, 5.36], [1.12, 13.7, 10.38], [7.71, 14.11, 6.39], [9.95, 9.22, 1.98], [9.72, 7.64, 12.76], [5.43, 3.95, 12.07], [12.71, 7.34, 0.0], [3.15, 3.15, 5.24], [9.79, 5.28, 1.38]], "Te": [[1.05, 9.38, 13.37], [0.85, 0.61, 2.65], [6.35, 9.09, 3.83], [12.74, 6.69, 3.89], [4.77, 5.84, 8.59], [6.99, 8.81, 7.36], [14.06, 12.99, 13.35], [3.3, 12.35, 0.84], [10.6, 9.15, 8.26], [6.6, 13.67, 0.7], [10.78, 10.83, 12.0], [6.47, 10.08, 14.56], [6.72, 3.16, 6.29], [4.26, 9.77, 9.94], [13.56, 3.91, 9.3], [9.36, 6.45, 5.29], [8.99, 5.4, 9.3], [4.91, 14.26, 4.02], [2.54, 7.17, 4.26], [6.39, 4.87, 2.94], [11.19, 13.01, 8.3], [8.02, 2.65, 14.48], [0.78, 7.01, 7.54], [8.4, 1.36, 9.69], [11.13, 3.9, 12.7], [4.58, 12.97, 11.85], [3.65, 10.84, 5.93], [1.11, 4.29, 1.47], [0.94, 2.36, 12.58], [12.0, 2.59, 2.26], [12.33, 0.57, 11.16], [0.43, 0.3, 6.97], [14.45, 10.28, 2.53], [11.11, 2.3, 6.45], [12.94, 7.56, 10.82], [2.1, 5.89, 11.25], [3.88, 1.76, 0.32], [3.98, 1.97, 9.8], [8.8, 0.68, 3.29], [11.89, 13.06, 4.54], [7.69, 11.72, 9.69]]}}, "density": {"method": "The volume that VASP's r²SCAN+rVV10 gave after the learned potential's quench.", "known_error": "It was about 4% under the measured density in 32 chalcogenide glasses and films.", "g_per_cm3": 5.14}, "thermal_conductivity": {"method": "Calculated by the harmonic theory of Allen and Feldman, in r²SCAN+rVV10 without spin, by our plane-wave PAW DFT code. That relaxed the cell's atoms again at its volume, to 0.003 eV/Å, and found its force constants by perturbation theory, at 300 eV and Γ. They were interpolated to 4×4×4 wavevectors, with the long-ranged forces of the Born charges. A mode's diffusivity sums its couplings to the others by the heat flux, and we gave that sum's delta function a Gaussian's standard deviation of 0.35 meV, which is four spacings of the lower half of the modes. The modes have Bose–Einstein statistics, and the structure is frozen at every temperature. Anharmonicity, the long free paths of sound waves, any electrons' heat and a film's interfaces are left out.", "known_error": "It usually reads low, and it failed its check on changes. For about 35 chalcogenide glasses and films at room temperature, it gave a median of about 0.75 of the measured value, and 0.6 to 1.15 for eight in ten. Most bulk selenides read about 0.7, as did Ge₂Sb₂Te₅, the best-measured film, while one laboratory's films and two Te-rich glasses mostly read high. It followed the changes among bulk Ge–Ga–Se glasses, but among like tellurides it did worse than assuming none. Other temperatures are unchecked, and many such glasses soften or crystallise below 600 K.", "at_300_k_w_per_m_k": 0.155, "along_x_y_and_z_at_300_k_w_per_m_k": [0.17, 0.157, 0.139], "by_temperature_w_per_m_k": {"100 K": 0.144, "150 K": 0.151, "200 K": 0.153, "250 K": 0.155, "300 K": 0.155, "400 K": 0.156, "500 K": 0.157, "600 K": 0.157}}, "dielectric_response": {"method": "Perturbation theory in r²SCAN+rVV10 by our DFT code, on one shifted k-point, with the ions' part from the harmonic modes at Γ. One soft mode can dominate that part in a cell.", "known_error": "These weren't checked against measurements, and defect levels in a quenched cell's gap can inflate them. In 99 chalcogenide cells the electronic constant was a median 6% above that of a method in VASP, and the static one 9%. In this cell, the program warned that the k-points may be too few for this response.", "electronic_dielectric_constant": 15.1, "static_dielectric_constant": 39.4, "mean_born_charges_e": {"Ge": 2.04, "Se": -1.96, "Te": -1.66}}, "notes_on_the_results": {"remarks": ["3 of the 6 melts showed Bragg peaks at first, and ended amorphous only when cooled again, faster.", "1 of the 6 melts ended with crystallites or stacked layers, and is left out."]}, "run_times": ["r²SCAN+rVV10 relaxation, perturbation theory with a field and Allen–Feldman sums in our DFT code (100 atoms): 1,089 s on 16 vCPUs (AMD EPYC)."]}